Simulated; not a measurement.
{"formula": "Na2MoS4", "space_group": "P2_1/m", "property": "orbital make-up of the electronic states", "method": {"name": "r²SCAN+rVV10, with Löwdin's projections of the states", "program": "our DFT code", "known_error": "In our tests on 61 crystals, our DFT code and VASP agreed within 0.05 eV on a centre and 1 point on a share nine times in ten, but another choice of orbitals often changes a share by 10 to 60% of itself, and typically moves a centre by 0.1 eV, or by 0.3 for an early metal's d and 0.7 for a metal's p."}, "notes": ["Our DFT code projects the states on free atoms' orbitals, made orthogonal by Löwdin's method, and our own script averages over energy, so counts and shares are approximate.", "A shell's centre is the mean energy of the middle 80% of its filled states, over all its element's atoms, and its marks are the means around their 10% and 90% points. Its count includes its share of the bonds, so a formally empty shell has one too.", "Energies are from the valence-band top, and states are counted down to −17 eV. A shell may have gaps between its marks, so its centre is a mean and needn't be a level. Weight in a distant band can pull a mark far out, and the centre too.", "The shares of the highest filled and the lowest empty state are means over any states that are degenerate with them. Those within 0.3 eV can differ, since a flatter band nearby can outweigh that state.", "The rest of the states lies in shells that aren't named, such as most elements' outer s, or in no orbital, as between the atoms. Most metals' empty p shells aren't projected on, so their neighbours' counts and shares take in part of that weight.", "The remaining notes are on the crystal's structure and ground state.", "The gap in r²SCAN+rVV10 is typically 20 to 30% too narrow, by our tests."], "values": {"filled_shells": {"Mo 4d": {"electrons_per_atom": 4.9, "centre_eV": null, "lower_mark_eV": null, "upper_mark_eV": -2.2}, "S 3p": {"electrons_per_atom": 4.6, "centre_eV": -1.87, "lower_mark_eV": -3.4, "upper_mark_eV": -0.4}}, "shares_within_0.3_eV_of_the_valence_band_top_percent": {"S 3p": 98, "Mo 4d": 1, "the rest": 1}, "shares_within_0.3_eV_of_the_conduction_band_bottom_percent": {"Mo 4d": 57, "S 3p": 33, "the rest": 11}, "shares_of_the_highest_filled_state_percent": {"S 3p": 99, "the rest": 1}, "shares_of_the_lowest_empty_state_percent": {"Mo 4d": 60, "S 3p": 29, "the rest": 11}}, "structure": {"cell": {"a": 6.518, "b": 6.845, "c": 7.789, "beta": 107.31}, "sites": [["Na", "2e", 0.2192, 0.25, 0.0495], ["Na", "2e", 0.2531, 0.25, 0.5646], ["Mo", "2e", 0.7747, 0.25, 0.1972], ["S", "2e", 0.5703, 0.25, 0.3749], ["S", "2e", 0.5916, 0.25, 0.9138], ["S", "4f", 0.0078, 0.4972, 0.745]], "relaxed_in": "r²SCAN+rVV10", "starting_structure": "a calculated one from the Alexandria database"}, "ground_state": {"method": "r²SCAN+rVV10", "program": "our DFT code", "energy_above_hull_meV_per_atom": 61, "magnetic_order": "none"}, "notes_on_the_results": {"notes": ["Part of Mo 4d lies far down, among the s bands, which pull its lower mark down to −7.7 eV, and can pull its centre too, which comes out at −3.16 eV, so neither is given as a value."]}, "run_times": {"this_property": ["Our DFT code, r²SCAN+rVV10 single point with density of states (14 atoms, 4×4×4 k-mesh, 576-point k-mesh for the density of states): 26 s on 16 vCPUs (AMD EPYC)."]}}